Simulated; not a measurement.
{"formula": "Pd8Al2Se", "space_group": "C2/m", "property": "optical response and colour of a metal", "method": {"name": "r²SCAN", "program": "dft", "known_error": "In our tests on 21 metals, its reflectance near 633 nm missed the measured one by 4 percentage points in the median, but by 19 to 28 in copper, TiN and AuAl₂, and in an earlier test by 38 in VN."}, "notes": ["The spectrum is that of independent particles, without local fields or spin–orbit coupling. The free electrons' damping isn't calculated, but taken as 0.1 eV. The transitions between bands are smeared by 0.1 eV, and their lifetimes, which would smooth peaks and dips, are left out.", "A reflectance is a flat surface's at normal incidence, and the colour is that of its mirror reflection in daylight. They and ε are means over polarisations. The film is free-standing and has that mean ε, and the sunlight is AM1.5G. The sphere is far smaller than the wavelength, and a value for a range is a mean over photon energy.", "The lowest plasmon is taken as the first energy at which ε₁ rises through zero with an ε₂ under 2, or under 5 if that zero is sharp. The strongest peak of energy loss can lie far higher. Over 8 eV ε₁ often grazes zero, so the plasmon can be many eV wide, and another zero could have counted. Its energy hasn't been tested against measurement."], "structure": {"cell": {"a": 14.902, "b": 4.113, "c": 5.731, "beta": 107.63}, "sites": [["Pd", "4i", 0.0975, 0, 0.4529], ["Pd", "4i", 0.1634, 0, 0.9578], ["Pd", "4i", 0.2952, 0, 0.7001], ["Pd", "4i", 0.4724, 0, 0.2379], ["Al", "4i", 0.3153, 0, 0.2958], ["Se", "2a", 0, 0, 0]], "relaxed_in": "r²SCAN", "starting_structure": "a calculated one from the Alexandria database"}, "values": {"unscreened_plasma_energy_of_free_electrons_eV": 3.82, "least_unscreened_plasma_energy_over_polarisations_eV": 3.13, "polarisation_of_plasmon_and_onset": "in the direction in which the crystal conducts best", "lowest_plasmon_eV": 17.04, "interband_onset_eV": null, "reflectance_percent": {"450 nm": 48, "550 nm": 53, "633 nm": 55, "650 nm": 55}, "permittivity_at_633_nm": {"ε1": -2.3, "ε2": 19}, "interband_ε2": {"0.5 eV": 69, "0.75 eV": 42, "1 eV": 30, "1.25 eV": 23, "1.5 eV": 22, "2 eV": 18, "3 eV": 12, "5 eV": 5.6}, "plasmonic_quality_−ε1/ε2_at_633_nm": 0.12, "colour_CIELAB": {"L*": 78, "a*": 0, "b*": 4, "C*": 4}, "sunlight_absorbed_by_an_opaque_piece_percent": 42, "daylight_through_a_10_nm_film_percent": 27, "width_of_hyperbolic_range_eV": 0.0, "absorption_of_a_small_sphere_in_water_um2_per_um3": {"400 to 700 nm": 18, "700 to 1350 nm": 6.0}, "mean_interband_ε2_from_800_to_2500_nm": 34}, "ground_state": {"method": "r²SCAN", "program": "dft", "energy_above_hull_meV_per_atom": 28, "magnetic_order": "none"}, "notes_on_the_results": {"notes": ["The free electrons' plasma energy is 3.82 eV (4.6 along b, 3.7 nearly perpendicular to the ab plane and 3.1 at 6° from a). The plasmon is given for light polarised in the direction in which the crystal conducts best. That polarisation's ε₁ first rises through zero at 6.18 eV, but with an ε₂ of 4.7 that is too damped to count as a plasmon. With such a loss a zero counts only if its width is under a fifth of its energy, and this one's width is more than that energy. The lowest zero that is sharp, or has little loss, is the plasmon at 17.04 eV.", "For light polarised in the direction in which the crystal conducts best, the ε₂ of the transitions between bands is already over 1 at 0.3 eV, the lowest energy that is looked at, so no onset is given. A clear window, in which it stays under 1 just above the plasmon, is looked for only where the plasmon lies under 5 eV.", "At 633 nm, depending on the polarisation, the reflectance runs from 50 to 58%, a contrast of 8 points.", "The absorption of a small sphere of it in water has no strong, clear peak between 0.5 and 5 eV, but rises to 81 μm² per μm³ by 5 eV. The sphere's plasmon needs ε₁ near −3.5 and a small ε₂.", "From 1.02 eV to 1.68 eV, ε₁ is negative for one polarisation and positive for another, and that is the widest of several such stretches. But to count as hyperbolic it has to be larger in size than ε₂ in both, and no such range is 0.05 eV wide. Within that stretch it comes nearest at 1.48 eV, where ε is −4.7 + 16i along b and 4.2 + 27i at 29° from a.", "The remaining notes are on the crystal's structure and ground state.", "Another structure of this formula, one built by analogy with a form of Pd₈In₂Se, in space group P4/mmm, lies 16 meV per atom below the crystal."]}, "run_times": {"this_property": ["r²SCAN single point with independent-particle optics (11 atoms, 405 k-points, 177 bands, k·p interpolation between the k-points): 73 s on 16 vCPUs (AMD EPYC)."]}}